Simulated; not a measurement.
{"property": "local vibrational modes of a defect", "host": "germanium", "formula": "Ge", "defect": "Sb on a site of Ge paired with Si on a site of Ge", "symbol": "Sb_Ge–Si_Ge", "charge": "+1", "space_group_of_the_host": "Fd-3m", "series": ["Local modes of Si on a site of Ge paired with another defect, in germanium", "Local modes of Sb_Ge–Si_Ge in germanium, by charge", "Local modes of Sb_Ge–Si_Ge(+1) across hosts"], "method": "Every value is calculated by DFT, and not measured, in the plane-wave PAW program VASP 6.6.1, and is in the meta-GGA r²SCAN unless it's under another method's name. The cell has 64 sites, on the measured lattice (at 298 K, doi:10.1107/S0021889875010965), with a shifted 2×2×2 k-mesh, a cutoff of 500 eV and the PAW files Ge_d, Sb_GW and Si. Its charge has a uniform background, and its forces no correction for that. Each run began with a rough one in PBEsol, from neutral atoms, whose mismatch in charge can set off a BRMIX warning there. The form and spin that it starts from were the lowest at this charge in HSE06, in a search of many sites, shapes and spins in our DFT code, on an earlier build, in which this charge is stable for some Fermi levels. That leaves out states whose carrier spreads into the host's bands. Such a search misses a lower form in about 4% of cases. r²SCAN relaxed that start, and moved the light atom (Si#1) by ±0.02 Å along three axes. The other force constants began as the perfect supercell's in r²SCAN, with guessed springs for new bonds. Those that a local mode needs were then calculated, by further moves along it, until at least 95% of it lay along calculated moves. That analysis is by our own code. To compare methods, r²SCAN, the screened hybrid HSE06 and the GGAs PBEsol and RPBE were each set to relax the defect in a cell of 64 sites with one k-point, and to move it there along the highest of those modes, up to three (only the highest of a degenerate set), allowing for a small change in their shape. All keep that one lattice. Each method's own would change its values. There is no dispersion term, spin–orbit coupling, temperature or zero-point expansion of the lattice.", "lab_check": "For modes of heavier atoms, r²SCAN passed a check against 45 measured lines in semiconductors, with none in an oxide. It found no mode for one. Its harmonic values of the rest were 2.0% off on average and 9% at worst, and its changes between defects in one host were 8% off, with the right sign in 269 of the 270 that were over 3%. HSE06 was about 2% off, and PBEsol and RPBE 3 to 4% too low. Over both H and heavier atoms, 45 isotope shifts were 4.6% off. Most of the measured lines were read in abstracts, reviews and tables, and no mode in a gap of the host's bands was among them.", "known_error": "No larger cell was tried in this host. In silicon, a cell of this size with this k-mesh mostly gave wavenumbers up to 3% lower than one of 216 sites, and another structure for H beside Pt or Ag. Harder PAW files at 950 eV changed 115 defects' modes by 0.5% on average and 7% at most. Moving every atom changed three defects' by at most 0.2%. A mode near a band's edge can count as local in one cell and not in another, and one can be missed if it's weakly localised, above all in a gap, or if it lies mostly on a displaced neighbour. Under 1,000 cm⁻¹ HSE06's values, which come from its forces, are now and then rough. ", "definitions": "A local mode here lies outside the perfect crystal's phonon bands (over 1% above their top, or in a gap and 2.5% clear of them), and has at least 30% of its kinetic energy on the light atoms and their neighbours. The defect's other atoms may have modes of their own, which are given apart, and only where they were calculated and lie over 2% above the bands. The point group is that of the atoms within about 3 Å of the defect, to 0.05 Å. Modes that it makes degenerate are given as one, at their mean, since the cell's shape and its k-points can split them, and can lower the point group too. Wavenumbers are harmonic unless they're called anharmonic, and are for each element's commonest isotope. Whether a mode shows in infrared absorption or Raman scattering isn't calculated. A light atom's force constants and own wavenumbers are with every other atom held, along its three principal axes, and aren't lines of a spectrum. Its quartiles are those of the wavenumbers among which its kinetic energy along that axis is shared once all atoms move. Inside the host's bands these are rough, since they rest mostly on the perfect crystal's force constants, and are no sharp lines. A small v is a vacancy.", "structure_in_r²SCAN": {"shape": "One Sb lies on a 4-fold site of Ge, with 1 Si at 2.58 Å and 3 Ge at 2.63 Å. One Si lies on a 4-fold site of Ge, with 3 Ge at 2.40 Å and 1 Sb at 2.58 Å. Those two atoms are 2.58 Å apart.", "point_group": "C3v", "atoms_Å": {"Si#1": "0.000 0.000 0.000", "Ge#2": "1.486 1.332 -1.332", "Ge#3": "-1.332 1.331 1.486", "Ge#4": "-1.332 -1.486 -1.331", "Sb#5": "1.488 -1.489 1.489"}, "largest_force_left_eV/Å": 0.006}, "electrons_in_r²SCAN": {"net_spin_μB": 0, "least_gap_within_one_spin_at_the_k_point_eV": 0.94, "energies_of_other_net_spins_above_it_unrelaxed_with_64_sites_and_one_k_point_eV": {"2 μB": 0.85}}, "top_of_the_host's_phonon_bands_in_r²SCAN": "297 cm⁻¹, from the force constants of a perfect cell of 216 sites.", "local_modes": [{"r²SCAN_wavenumber_cm⁻¹": 390, "degeneracy": 2, "split_in_this_cell_into_cm⁻¹": [390, 390], "lies": "31% above the host's phonon bands", "shares_of_its_kinetic_energy": {"Si#1": 0.8, "Ge#3": 0.07, "Ge#2": 0.06, "Ge#4": 0.06}, "isotopes_in_r²SCAN": [{"change": "³⁰Si in place of ²⁸Si at Si#1", "wavenumber_cm⁻¹": 379, "shift_cm⁻¹": -10.4}], "by_method_with_64_sites_and_one_k_point_cm⁻¹": {"r²SCAN": 389, "HSE06": 398, "PBEsol": 382, "RPBE": 393}, "methods'_range_as_%_of_their_mean": 4.0}, {"r²SCAN_wavenumber_cm⁻¹": 356, "degeneracy": 1, "lies": "20% above the host's phonon bands", "motion": "It mainly stretches Sb#5–Si#1.", "shares_of_its_kinetic_energy": {"Si#1": 0.84, "Sb#5": 0.08, "Ge#2": 0.02, "Ge#3": 0.02, "Ge#4": 0.02}, "moves_for_a_longest_of_1": {"Si#1": "-0.58 0.58 -0.58", "Ge#2": "-0.03 -0.07 0.07", "Ge#3": "0.07 -0.07 -0.02", "Ge#4": "0.07 0.02 0.07", "Sb#5": "0.09 -0.09 0.09"}, "changes_of_bonds_with_those_moves": {"Si#1–Ge#2": -0.38, "Si#1–Ge#4": -0.37, "Si#1–Ge#3": -0.37, "Si#1–Sb#5": 1.15}, "direction_of_Si#1's_move": "0° from a ⟨111⟩ direction", "isotopes_in_r²SCAN": [{"change": "³⁰Si in place of ²⁸Si at Si#1", "wavenumber_cm⁻¹": 346, "shift_cm⁻¹": -10.0}], "by_method_with_64_sites_and_one_k_point_cm⁻¹": {"r²SCAN": 358, "HSE06": 366, "PBEsol": 350, "RPBE": 361}, "methods'_range_as_%_of_their_mean": 4.4}], "light_atoms_in_r²SCAN": [{"atom": "Si#1", "neighbours_Å": {"Ge#2": 2.399, "Ge#4": 2.399, "Ge#3": 2.399, "Sb#5": 2.578}, "principal_axes": [{"axis": "0.61 -0.17 -0.77", "force_constant_eV/Å²": 12.9, "own_wavenumber_cm⁻¹": 354, "quartiles_cm⁻¹": [390, 390, 390]}, {"axis": "-0.54 -0.80 -0.26", "force_constant_eV/Å²": 12.9, "own_wavenumber_cm⁻¹": 354, "quartiles_cm⁻¹": [390, 390, 390]}, {"axis": "0.57 -0.58 0.58", "force_constant_eV/Å²": 11.3, "own_wavenumber_cm⁻¹": 331, "quartiles_cm⁻¹": [360, 360, 360]}]}], "bonds_by_method_with_64_sites_and_one_k_point_Å": {"mean from Si#1 to Ge#2, Ge#4 and Ge#3": {"r²SCAN": 2.399, "HSE06": 2.4, "PBEsol": 2.401, "RPBE": 2.395}}, "host_crystal": {"primitive_cell_Å": ["0.0000 2.8289 -2.8289", "-2.8285 -2.8288 0.0000", "0.0000 2.8289 2.8289"], "supercell_matrices": {"64 sites": [[2, 4, 2], [2, 0, 2], [2, 0, -2]]}}, "run_times": ["r²SCAN relaxation, force constants and local modes, in VASP, in the small cell, on a 2×2×2 k-mesh (64 atoms): 2,578 s on 32 vCPUs (Intel Xeon).", "r²SCAN relaxation and displacements, in VASP, in the small cell (64 atoms): 1,016 s on 16 vCPUs (Intel Xeon).", "HSE06 relaxation and displacements, in VASP, in the small cell (64 atoms): 2,337 s on 32 vCPUs (Intel Xeon).", "PBEsol relaxation and displacements, in VASP, in the small cell (64 atoms): 342 s on 16 vCPUs (AMD EPYC).", "RPBE relaxation and displacements, in VASP, in the small cell (64 atoms): 609 s on 16 vCPUs (Intel Xeon).", "r²SCAN single point at another spin, in VASP, in the small cell (64 atoms): 174 s on 32 vCPUs (Intel Xeon)."]}